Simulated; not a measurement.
{"material": "amorphous Si₃₉Te₆₁", "nominal_atomic_percent": {"Si": 39.0, "Te": 61.0}, "how_its_cells_were_made": "A learned potential (a NEP) cooled 6 melts of about 100 atoms (starting temperature 1200 K) at 0.7 K/ps, under 0.3 GPa, and another, PET-MAD, annealed them. VASP, in r²SCAN+rVV10 without spin, then relaxed each glass's atoms and volume at 0 K. The melts were cooled under a load, which was chosen to bring six trial glasses near their measured densities. So fast a quench leaves more disorder than a real glass has, and the composition may really crystallise or unmix.", "cell": "Number 5 of 6. One cell's values scatter about the glass's.", "atoms_in_the_cell": {"Si": 39, "Te": 61}, "structure": {"method": "A learned potential's quench, last relaxed in r²SCAN+rVV10 by our DFT code.", "cubic_cell_side_angstrom": 15.016, "positions_angstrom": {"Si": [[4.3, 0.01, 0.96], [2.5, 14.3, 4.27], [14.4, 4.53, 0.47], [5.42, 9.13, 7.49], [11.08, 4.54, 13.71], [6.82, 0.45, 13.33], [10.03, 7.86, 1.49], [13.8, 13.42, 3.58], [5.47, 9.59, 14.82], [0.25, 6.35, 4.28], [6.12, 2.14, 6.87], [12.99, 6.98, 7.18], [6.88, 13.11, 7.27], [4.92, 12.84, 1.56], [4.68, 8.26, 11.38], [0.09, 13.74, 10.65], [11.87, 7.31, 10.79], [12.41, 10.98, 11.23], [9.95, 1.84, 1.56], [3.83, 10.0, 8.93], [4.79, 11.82, 14.44], [5.58, 3.56, 14.63], [13.05, 6.09, 3.49], [12.77, 4.23, 2.13], [6.66, 7.36, 8.5], [9.16, 0.68, 13.08], [2.55, 12.29, 13.81], [2.43, 4.6, 1.84], [3.28, 13.61, 8.16], [11.15, 1.24, 3.54], [10.55, 8.6, 9.33], [9.7, 0.89, 7.43], [3.72, 14.77, 6.19], [6.08, 1.4, 0.3], [5.36, 5.81, 7.24], [7.51, 10.08, 2.04], [11.66, 0.99, 10.83], [10.67, 4.06, 1.04], [14.31, 11.48, 1.22]], "Te": [[1.26, 2.86, 0.39], [7.68, 4.55, 13.78], [12.09, 10.77, 0.23], [0.24, 3.36, 7.05], [4.31, 7.59, 5.78], [12.85, 5.5, 9.31], [7.35, 12.61, 2.31], [12.25, 9.34, 7.63], [2.19, 11.4, 7.64], [7.55, 1.63, 2.35], [9.31, 9.26, 3.56], [5.36, 10.65, 10.84], [6.69, 6.8, 10.95], [14.52, 14.01, 1.25], [8.01, 9.14, 14.71], [13.69, 8.85, 11.64], [13.36, 12.44, 9.34], [9.37, 13.38, 7.38], [5.68, 1.75, 11.45], [4.06, 7.8, 13.76], [12.01, 1.37, 8.35], [3.59, 2.09, 7.2], [4.16, 4.6, 9.15], [11.35, 13.79, 4.04], [13.49, 2.16, 3.41], [3.77, 3.17, 12.91], [1.31, 10.43, 0.1], [1.49, 11.81, 11.56], [2.65, 14.79, 14.0], [9.97, 2.87, 11.97], [1.15, 6.5, 0.59], [3.2, 12.07, 3.29], [3.4, 1.26, 2.96], [9.02, 7.43, 7.68], [11.52, 5.87, 5.44], [10.25, 6.7, 12.69], [9.92, 10.58, 10.73], [9.64, 2.27, 5.32], [1.71, 4.29, 4.32], [2.63, 8.04, 9.91], [9.2, 5.57, 2.39], [9.82, 14.29, 11.09], [1.31, 4.71, 9.11], [5.16, 9.15, 2.27], [1.3, 8.16, 2.83], [6.7, 10.87, 6.09], [5.54, 13.7, 9.34], [10.65, 0.03, 14.98], [0.31, 7.59, 6.44], [0.22, 14.51, 5.36], [13.98, 0.69, 11.93], [14.14, 10.94, 3.7], [12.59, 12.53, 13.21], [4.9, 4.9, 1.64], [7.86, 2.05, 8.74], [1.64, 0.2, 9.3], [13.54, 4.35, 13.15], [6.82, 12.93, 13.25], [6.42, 4.28, 5.51], [6.18, 14.88, 5.45], [12.62, 7.73, 1.62]]}}, "density": {"method": "The volume that VASP's r²SCAN+rVV10 gave after the learned potential's quench.", "known_error": "It was about 4% under the measured density in 32 chalcogenide glasses and films.", "g_per_cm3": 4.35}, "thermal_conductivity": {"method": "Calculated by the harmonic theory of Allen and Feldman, in r²SCAN+rVV10 without spin, by our plane-wave PAW DFT code. That relaxed the cell's atoms again at its volume, to 0.003 eV/Å, and found its force constants by perturbation theory, at 300 eV and Γ. They were interpolated to 4×4×4 wavevectors, with the long-ranged forces of the Born charges. A mode's diffusivity sums its couplings to the others by the heat flux, and we gave that sum's delta function a Gaussian's standard deviation of 0.37 meV, which is four spacings of the lower half of the modes. The modes have Bose–Einstein statistics, and the structure is frozen at every temperature. Anharmonicity, the long free paths of sound waves, any electrons' heat and a film's interfaces are left out.", "known_error": "It usually reads low, and it failed its check on changes. For about 35 chalcogenide glasses and films at room temperature, it gave a median of about 0.75 of the measured value, and 0.6 to 1.15 for eight in ten. Most bulk selenides read about 0.7, as did Ge₂Sb₂Te₅, the best-measured film, while one laboratory's films and two Te-rich glasses mostly read high. It followed the changes among bulk Ge–Ga–Se glasses, but among like tellurides it did worse than assuming none. Other temperatures are unchecked, and many such glasses soften or crystallise below 600 K.", "at_300_k_w_per_m_k": 0.134, "along_x_y_and_z_at_300_k_w_per_m_k": [0.133, 0.14, 0.13], "by_temperature_w_per_m_k": {"100 K": 0.115, "150 K": 0.124, "200 K": 0.129, "250 K": 0.132, "300 K": 0.134, "400 K": 0.136, "500 K": 0.138, "600 K": 0.138}}, "dielectric_response": {"method": "Perturbation theory in r²SCAN+rVV10 by our DFT code, on one shifted k-point, with the ions' part from the harmonic modes at Γ. One soft mode can dominate that part in a cell.", "known_error": "These weren't checked against measurements, and defect levels in a quenched cell's gap can inflate them. In 99 chalcogenide cells the electronic constant was a median 6% above that of a method in VASP, and the static one 9%. In this cell, the program warned that the k-points may be too few for this response.", "electronic_dielectric_constant": 9.88, "static_dielectric_constant": 12.9, "mean_born_charges_e": {"Si": 1.51, "Te": -0.97}}, "run_times": ["r²SCAN+rVV10 relaxation, perturbation theory with a field and Allen–Feldman sums in our DFT code (100 atoms): 908 s on 16 vCPUs (AMD EPYC)."]}